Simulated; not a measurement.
{"material": "amorphous In₅₆W₁₇Al₁₅Si₁₂ oxide", "family": "amorphous oxide semiconductors", "design": {"base": "In", "second": "Al", "second_percent": 15, "third": "Si", "third_percent": 12, "fourth": "W", "fourth_percent": 17}, "nominal_atomic_percent": {"Al": 5.33, "In": 19.89, "O": 64.48, "Si": 4.26, "W": 6.04}, "method": "One cell of this glass, which learned potentials quenched from the melt and DFT then relaxed. One cell's values scatter about the glass's. Springs kept the hot anions from pairing. So fast a quench leaves more disorder than a real glass has, and the composition may really crystallise or unmix. VASP then calculated the cells in r²SCAN+rVV10 at one k-point, without spin. A cell counts as relaxed if no force is over 0.15 eV/Å. A learned potential proposes how the ions follow a strain or a field, and directions in which it slides are pinned. That can leave one cell's modulus a fifth too high. The moduli are Voigt's averages, an upper bound. Neighbours are counted within 1.32 times the cation's usual distance to its three nearest anions, and their means are over the cations. The mean bond length averages each kind of bond's median. The formation energy is from the elements' crystals and molecules, whose runs had their own cutoff and k-meshes, with no correction. The electrons' responses are plain r²SCAN's. The spectrum is of independent electrons on a finer mesh, with the empty bands raised by HSE06's shift. Tauc's line is fitted where α is 30,000 to 200,000 per cm, and no gap is given where it ends well below the cells' lowest transitions. The index is at 633 nm, from ε∞ in a finite field, with that spectrum's dispersion.", "check_against_measurements": {"summary": "Against measurements on dense films and bulk glasses of oxides and oxynitrides, this method's mean error, and its root-mean-square error in a change, were: density 1% low and 5% (45 cases); Young's modulus 18% low and 21% (29 cases); index 1% high and 3% (34 cases); dielectric constant κ 3% low and 37% (76 cases); Tauc gap 13% low and 23% (31 cases, and 1 with no value). Over amorphous materials of all sorts, they were 1% high and 2% for 50 bond lengths, and 1% high and 13% for 53 coordination numbers. No formation energy or thermal conductivity was compared.", "properties": {"density": {"bar": "met", "least_change_taken_as_resolved": "12%"}, "Young's modulus": {"bar": "missed, with an error in a change of 21% (23% among films), against a bar of 11% and 64% for predicting no change", "least_change_taken_as_resolved": "26%"}, "refractive index": {"bar": "missed, with an error in a change of 4.1% among films, against a bar of 3.5% and 19% for predicting no change", "least_change_taken_as_resolved": "7%"}, "dielectric constant κ": {"bar": "missed, with an error in a change of 37% (45% among films), against a bar of 15% and 90% for predicting no change", "least_change_taken_as_resolved": "57%"}, "mean bond length": {"bar": "missed, with an error in a change of 2.7% among films, against a bar of 2% and 22% for predicting no change", "least_change_taken_as_resolved": "4%"}, "mean coordination number": {"bar": "missed, with an error in a change of 13% (15% among films), against a bar of 10% and 69% for predicting no change", "least_change_taken_as_resolved": "17%"}}}, "atoms_in_the_cell": {"Al": 5, "In": 19, "O": 62, "Si": 4, "W": 6}, "density_g_per_cm3": 5.744, "youngs_modulus_gpa": 59.563, "mean_coordination": 5.206, "mean_bond_length_angstrom": 2.003, "formation_energy_ev_per_atom": -2.217, "static_dielectric_constant": 13.063, "refractive_index": 1.908, "bulk_modulus_gpa": 65.154, "shear_modulus_gpa": 22.099, "electronic_dielectric_constant": 3.504, "hse06_gap_between_levels_at_gamma_ev": 3.668, "failures": [], "structure_from_the_learned_potential": {"cubic_cell_side_angstrom": 10.953, "positions_angstrom": {"Al": [[6.449, 0.387, 3.696], [4.569, 1.304, 9.634], [7.693, 6.356, 3.401], [5.731, 0.838, 1.112], [3.017, 3.623, 5.102]], "In": [[1.96, 8.079, 5.872], [7.919, 2.959, 2.599], [4.944, 6.853, 6.325], [10.36, 7.353, 8.256], [4.131, 9.162, 3.509], [9.794, 1.02, 4.419], [5.173, 6.429, 0.718], [9.525, 3.412, 9.175], [3.326, 1.813, 2.453], [4.736, 10.596, 6.592], [10.62, 4.38, 3.223], [2.164, 5.691, 1.533], [3.659, 9.409, 0.391], [6.166, 9.025, 9.214], [0.94, 10.278, 8.541], [8.79, 10.482, 10.195], [2.095, 2.243, 8.247], [2.815, 7.086, 9.273], [0.608, 8.24, 0.222]], "O": [[1.197, 0.802, 7.031], [7.467, 9.07, 0.063], [10.064, 2.426, 2.638], [6.155, 5.789, 7.882], [0.734, 0.391, 4.45], [3.016, 6.892, 7.271], [5.359, 4.107, 0.097], [9.047, 1.366, 9.2], [6.258, 1.08, 6.655], [7.833, 8.014, 2.567], [6.398, 5.7, 2.293], [4.309, 1.838, 0.428], [2.823, 10.165, 5.646], [1.387, 4.386, 4.623], [7.707, 4.159, 10.001], [2.605, 3.609, 1.072], [10.124, 3.444, 5.454], [5.245, 10.723, 10.547], [0.502, 8.749, 7.178], [3.4, 5.456, 10.596], [6.266, 3.606, 3.739], [10.539, 3.284, 0.122], [0.969, 1.14, 9.991], [4.012, 5.869, 2.426], [9.051, 0.673, 6.416], [6.841, 10.539, 2.056], [4.3, 4.94, 5.394], [0.294, 3.466, 8.027], [6.124, 2.121, 9.324], [2.189, 9.25, 9.829], [8.624, 4.827, 3.075], [5.563, 10.193, 4.642], [3.725, 3.604, 3.479], [5.315, 8.743, 7.336], [9.842, 0.414, 0.831], [3.466, 10.513, 2.139], [3.67, 7.667, 4.751], [7.074, 2.154, 0.782], [7.844, 1.369, 3.947], [2.886, 1.782, 5.076], [10.355, 9.251, 9.641], [6.282, 6.288, 4.654], [2.294, 3.73, 6.745], [0.78, 6.735, 9.725], [7.431, 10.555, 8.584], [2.434, 7.786, 1.112], [5.347, 1.381, 2.768], [1.394, 1.344, 1.85], [0.298, 5.953, 2.142], [9.324, 9.853, 4.116], [3.702, 0.647, 8.248], [10.276, 8.678, 1.727], [0.109, 6.005, 6.579], [4.63, 7.866, 10.119], [9.183, 6.969, 4.315], [8.119, 3.016, 7.504], [6.963, 6.543, 10.56], [8.104, 7.67, 8.446], [5.384, 8.427, 1.721], [0.691, 8.26, 4.193], [9.307, 5.481, 8.626], [3.541, 3.025, 9.414]], "Si": [[3.717, 3.768, 10.849], [1.884, 0.566, 5.517], [6.568, 3.131, 10.496], [6.949, 8.961, 1.611]], "W": [[0.15, 1.651, 0.64], [7.529, 6.022, 8.975], [7.826, 1.255, 7.545], [5.159, 4.963, 3.671], [0.466, 4.292, 6.335], [10.015, 8.365, 3.496]]}}, "structure_relaxed_by_dft": {"cubic_cell_side_angstrom": 10.936, "positions_angstrom": {"Al": [[6.45, 0.373, 3.696], [4.569, 1.299, 9.617], [7.678, 6.347, 3.405], [5.732, 0.831, 1.114], [3.024, 3.608, 5.098]], "In": [[1.939, 8.033, 5.859], [7.907, 2.95, 2.597], [4.939, 6.832, 6.311], [10.34, 7.358, 8.24], [4.106, 9.117, 3.495], [9.782, 1.034, 4.45], [5.155, 6.434, 0.713], [9.528, 3.417, 9.177], [3.333, 1.793, 2.461], [4.725, 10.569, 6.569], [10.601, 4.399, 3.211], [2.147, 5.685, 1.495], [3.658, 9.409, 0.376], [6.176, 8.994, 9.185], [0.931, 10.281, 8.533], [8.779, 10.485, 10.201], [2.092, 2.239, 8.247], [2.81, 7.087, 9.249], [0.602, 8.242, 0.223]], "O": [[1.199, 0.81, 7.016], [7.464, 9.05, 0.059], [10.067, 2.433, 2.622], [6.13, 5.762, 7.884], [0.739, 0.411, 4.438], [3.02, 6.874, 7.257], [5.353, 4.1, 0.097], [9.02, 1.383, 9.21], [6.232, 1.086, 6.638], [7.832, 7.998, 2.569], [6.378, 5.694, 2.293], [4.305, 1.836, 0.43], [2.813, 10.13, 5.642], [1.387, 4.355, 4.616], [7.707, 4.16, 10.002], [2.577, 3.596, 1.044], [10.095, 3.421, 5.448], [5.255, 10.713, 10.539], [0.516, 8.748, 7.176], [3.392, 5.446, 10.556], [6.261, 3.609, 3.73], [10.525, 3.31, 0.133], [0.961, 1.157, 9.991], [3.993, 5.869, 2.407], [9.038, 0.667, 6.435], [6.846, 10.522, 2.056], [4.3, 4.92, 5.392], [0.307, 3.475, 8.021], [6.13, 2.113, 9.301], [2.182, 9.25, 9.812], [8.61, 4.825, 3.049], [5.549, 10.156, 4.625], [3.706, 3.606, 3.458], [5.31, 8.717, 7.313], [9.838, 0.417, 0.858], [3.478, 10.5, 2.135], [3.655, 7.625, 4.736], [7.067, 2.144, 0.78], [7.837, 1.37, 3.952], [2.918, 1.761, 5.07], [10.333, 9.247, 9.629], [6.266, 6.283, 4.645], [2.288, 3.706, 6.73], [0.778, 6.731, 9.713], [7.42, 10.548, 8.578], [2.436, 7.787, 1.116], [5.354, 1.377, 2.772], [1.406, 1.333, 1.872], [0.292, 5.977, 2.138], [9.294, 9.851, 4.129], [3.699, 0.623, 8.241], [10.249, 8.676, 1.721], [0.137, 6.011, 6.552], [4.621, 7.87, 10.093], [9.168, 6.952, 4.319], [8.111, 3.024, 7.51], [6.949, 6.535, 10.553], [8.075, 7.662, 8.431], [5.381, 8.415, 1.717], [0.687, 8.255, 4.183], [9.295, 5.483, 8.602], [3.565, 3.008, 9.384]], "Si": [[3.71, 3.76, 10.821], [1.892, 0.558, 5.51], [6.565, 3.125, 10.48], [6.948, 8.942, 1.608]], "W": [[0.15, 1.674, 0.677], [7.515, 6.0, 8.967], [7.794, 1.264, 7.548], [5.135, 4.954, 3.654], [0.46, 4.279, 6.322], [9.983, 8.361, 3.493]]}}, "run_times": ["melt and quench on the learned potential PET-MAD-S 1.6 (with VASP's single points, to correct its pressure), 6 runs (96 to 104 atoms): 2,040 to 3,646 s each on 16 vCPUs (AMD EPYC, Intel Xeon).", "r²SCAN+rVV10 relaxation in VASP, 6 runs (96 to 104 atoms): 958 to 2,897 s each on 16 vCPUs (AMD EPYC, Intel Xeon).", "r²SCAN response to a field in VASP, 4 runs (96 to 104 atoms): 1,370 to 3,861 s each on 16 vCPUs (AMD EPYC, Intel Xeon).", "r²SCAN+rVV10 force constants in VASP, 4 runs (96 to 104 atoms): 902 to 1,121 s each on 16 vCPUs (AMD EPYC, Intel Xeon).", "r²SCAN+rVV10 elastic constants in VASP, 5 runs (96 to 104 atoms): 1,174 to 1,864 s each on 16 vCPUs (AMD EPYC, Intel Xeon).", "HSE06 levels in VASP, 4 runs (96 to 104 atoms): 277 to 359 s each on 16 vCPUs (AMD EPYC, Intel Xeon).", "r²SCAN optical spectrum in VASP, 4 runs (96 to 104 atoms): 1,375 to 3,732 s each on 16 vCPUs (AMD EPYC).", "r²SCAN+rVV10 elastic constants in VASP, with no result: 1,409 s on 16 vCPUs (AMD EPYC)."]}